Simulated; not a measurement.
{"what": "The least recoil energy that knocks SiH off a surface, as in sputtering and in the ion step of plasma atomic layer etching", "surface": "bare Si(111), with adatoms and rest atoms (2×2), then modified (added H: 4 in the cell, or 2.6 per nm²)", "kick": "It's given to the group SiH, led by its Si, along the outward normal.", "series": "Other records change the material, its ending, the modifier, its coverage, the kicked atoms or the angle.", "method": "Born–Oppenheimer molecular dynamics in plane-wave PAW DFT, with r²SCAN in VASP, a cutoff of 400 eV and no dipole correction. It has a shifted 2×2 mesh, Gaussian smearing of 0.08 eV, whose free energy it follows, and the PAW files H and Si.", "search": "The kicked atoms are given one common velocity, and the rest start still, at 0 K. Velocity Verlet moves them on VASP's forces, with no thermostat and a time step that keeps each move under about 0.1 Å. As bonds stretch, the electrons are solved again from spin-polarised starts, and a lower state is taken. A trial near the threshold then goes back to about where that state became the lower. The energy that it still gains is added to the outward motion of the kicked atoms and their ligands. A trial ends once the leading atom has turned back, or has come clear, with whatever it carries, by 2.5 Å more than the covalent radii's sum and at least 4 Å, or by 0.8 Å less once it's over the whole slab and pulled by under 0.2 eV/Å. One that does neither in 1.6 ps or 700 steps, or that nears the slab's next image, counts as not leaving. One that is clear counts as leaving if it has energy to spare. That is its kinetic energy along the normal, less the binding that remains and the numerical drift of the total energy, of which a hot molecule, or one with atoms that weren't kicked, is charged only its rise's share. The binding comes from the slab and the fragment calculated apart, each neutral and as it stands. Kicks are tried until one that takes it off and one that doesn't lie within 6%. That assumes that a stronger kick never does less, which can fail where the atom runs into others or can take them with it. Where that seemed likely, a weaker kick was tried too.", "limits": "This is one site and one direction, and counts only the first flight. What leaves is taken to be neutral, and the electrons stay in their lowest state that was found. Their total spin is free to change, which a real flight may be too quick for, and would then cost more. There are no vibrations, which would spread the threshold, and no spin–orbit coupling, which would lower it for a heavy open-shell atom. It isn't the ion energy at which sputtering begins, since an ion passes on only part of its energy, and that has to be turned outwards.", "check_against_measurements": "Three thresholds in r²SCAN were checked against electron-beam damage. A threshold's largest part is the energy to free an atom, which was checked by 24 elements' cohesive energies, without zero-point or spin–orbit terms. In r²SCAN those are a mean of 0.36 eV (6%) off, and the differences between elements 0.51 eV (25%), of which 94% have the right sign. The three thresholds meet the marks that were set beforehand, but those differences miss theirs, of 20%, so a comparison between elemental solids is rough. Si's own cohesive energy is 4.67 eV, 0.2% over its sublimation enthalpy at 298 K (CODATA, 1989). Its bonds to other elements weren't checked.", "slab": "H₁₆Si₇₅, over 154 Å². The slab was cut from the bulk crystal, with 3 bilayers, adatoms on T4 sites and an H-capped back. The lowest bilayer and its H are held. Of the surface before its modification: The (2×2) pattern is a model of the real face's larger 7×7 reconstruction. The modified layer is the lowest, in r²SCAN+rVV10 in our DFT code, of those that learned potentials proposed after 3,910 trial structures. A plasma leaves a layer that is less ordered, and often thicker. Its lattice is r²SCAN+rVV10's, from our DFT code. Its free atoms were relaxed in r²SCAN in VASP, to a largest force of 0.04 eV/Å.", "threshold_in_r²SCAN": {"eV": 8.7, "between_eV": [8.471, 8.937], "found": "as the middle of those two kicks, to within 2.7%", "the_Si_leaves_just_above_it_as": "SiH", "ratio_to_the_frozen_removal_energy": 1.24}, "the_kicked_atoms": {"about": "In r²SCAN, before the kick. Bonds are judged by distance, up to 1.25 times the covalent radii's sum, but none is counted between a compound's cations, and only one for an H on a non-metal. Bader's charges scatter by about 0.1 e between like atoms, and divide a bond between the host's own atoms unreliably.", "kicked_mass_Da": 29.1, "depth_of_the_Si_under_the_highest_atom_Å": 2.86, "bonds_to_the_rest_Å": {"Si–Si": [2.36, 2.37, 2.37]}, "bonds_within_the_group_Å": {"Si–H": [1.49]}, "Bader_charges_e": {"the_kicked_Si": 0.62, "the_whole_group": 0.01, "mean_of_the_atoms_that_hold_it": {"Si": 0.05}}, "the_slab's_gap_on_these_k_points_eV": 0.46, "the_slab's_moment_μB": 2.0}, "frozen_removal_energy": {"about": "The energy to take the kicked atoms far away with every atom frozen, theirs and the slab's, as single points on the r²SCAN structure. The slab and the free atoms are each neutral, and each the lowest that a few starting spins led to. The other methods start from r²SCAN's electronic states, and only rVV10 has long-range dispersion. Nothing relaxes, so it's more than a desorption energy.", "eV": {"r²SCAN": 7.0, "r²SCAN+rVV10": 7.16, "PBEsol": 6.93, "RPBE": 6.21, "HSE06": 7.09}, "the_methods": "agree that it costs energy", "spread_eV": 0.95, "spread_%_of_r²SCAN's": 13.7, "moments_in_r²SCAN_μB": {"free SiH": 1, "the slab that is left": 1.0}}, "trials_in_r²SCAN": [{"kick_eV": 8.471, "outcome": "the Si turned back", "after_fs": 143, "steps_calculated": 93, "highest_rise_of_the_group's_centre_Å": 2.78, "drift_of_the_total_energy_%_of_the_kick": -0.7}, {"kick_eV": 8.937, "outcome": "SiH leaves", "after_fs": 133, "steps_calculated": 103, "highest_rise_of_the_group's_centre_Å": 3.87, "kinetic_energy_along_the_normal_eV": 0.26, "binding_that_remains_eV": 0.11, "spare_eV": 0.17, "gained_by_changes_of_spin_state_eV": 0.04, "drift_of_the_total_energy_%_of_the_kick": -0.6}, {"kick_eV": 10.09, "outcome": "SiH leaves", "after_fs": 82, "steps_calculated": 47, "highest_rise_of_the_group's_centre_Å": 3.92, "kinetic_energy_along_the_normal_eV": 1.78, "binding_that_remains_eV": 0.1, "spare_eV": 1.75, "drift_of_the_total_energy_%_of_the_kick": -0.6}], "the_slowest_flight_that_left": {"about": "In r²SCAN, after the kick of 8.937 eV. The rise, the kinetic energy and the pull are along the normal, for the centre of mass of the kicked atoms with any ligands that hung on them, less any that have broken away. Their moment is that within the PAW spheres, which hold only part of it.", "columns": ["fs", "rise_Å", "kinetic_energy_eV", "the_cell's_potential_energy_eV", "pull_back_eV_per_Å", "moment_μB"], "rows": [[7.12, 0.54, 7.94, 0.98, 3.55, 0.0], [14.88, 1.06, 5.6, 3.18, 5.09, 0.01], [24.45, 1.57, 3.17, 5.29, 3.91, 0.1], [36.15, 2.03, 1.8, 6.41, 1.99, 0.12], [52.06, 2.51, 1.01, 6.97, 1.46, 0.09], [75.76, 3.02, 0.48, 7.34, 0.73, 0.23], [107.41, 3.51, 0.32, 7.91, 0.12, 0.28]], "hardest_pull_eV_per_Å": 5.12, "at_a_rise_of_Å": 1.14, "as_SiH_comes_clear": {"angle_from_the_normal_deg": 16, "kinetic_energy_of_its_sideways_motion_eV": 0.02, "kinetic_energy_of_its_rotation_and_vibration_eV": 0.33, "kinetic_energy_of_the_slab_eV": 0.8, "largest_move_of_an_atom_of_the_slab_Å": 0.48}}, "tests_of_the_method": {"The frozen removal energy in r²SCAN on a Γ-centred 3×3 mesh": {"eV": 6.99, "difference_eV": -0.01, "difference_%": -0.1}}, "structure": {"about": "In Å, with atoms counted from 0.", "cell": [[13.315, 0.0, 0.0], [-6.657, 11.531, 0.0], [0.0, 0.0, 25.5]], "symbols": ["Si", "Si", "Si", "Si", "Si", "Si", "Si", "Si", "Si", "Si", "Si", "Si", "Si", "Si", "Si", "Si", "Si", "Si", "Si", "Si", "Si", "Si", "Si", "Si", "H", "H", "H", "H", "H", "H", "H", "H", "H", "H", "H", "H", "Si", "Si", "Si", "Si", "Si", "Si", "Si", "Si", "Si", "Si", "Si", "Si", "Si", "Si", "Si", "Si", "Si", "Si", "Si", "Si", "Si", "Si", "Si", "Si", "Si", "Si", "Si", "Si", "Si", "Si", "Si", "Si", "Si", "Si", "Si", "Si", "Si", "Si", "Si", "Si", "Si", "Si", "Si", "Si", "Si", "Si", "Si", "Si", "Si", "Si", "Si", "H", "H", "H", "H"], "positions": [[2.219, 0.0, 3.497], [2.219, 3.844, 3.497], [-1.11, 5.766, 3.497], [-1.11, 9.609, 3.497], [5.548, 1.922, 3.497], [2.219, 7.687, 3.497], [8.877, 0.0, 3.497], [8.877, 3.844, 3.497], [5.548, 5.766, 3.497], [5.548, 9.609, 3.497], [-1.11, 1.922, 3.497], [-4.438, 7.687, 3.497], [0.0, 0.0, 4.282], [0.0, 3.844, 4.282], [-3.329, 5.766, 4.282], [-3.329, 9.609, 4.282], [3.329, 1.922, 4.282], [0.0, 7.687, 4.282], [6.658, 0.0, 4.282], [6.658, 3.844, 4.282], [3.329, 5.766, 4.282], [3.329, 9.609, 4.282], [9.986, 1.922, 4.282], [6.658, 7.687, 4.282], [2.221, 0.004, 2.0], [2.236, 3.848, 2.002], [-1.115, 5.782, 2.002], [-1.116, 9.598, 2.002], [5.542, 1.939, 2.002], [2.221, 7.691, 2.0], [8.894, 0.004, 2.002], [8.879, 3.847, 2.0], [5.541, 5.754, 2.002], [5.542, 9.626, 2.002], [12.199, 1.91, 2.002], [-4.421, 7.691, 2.002], [-3.36, 9.657, 6.624], [3.389, 1.922, 6.613], [-0.025, 3.897, 6.612], [0.056, 7.681, 6.627], [6.649, -0.008, 6.673], [3.297, 5.72, 6.624], [3.302, 9.664, 6.629], [9.998, 1.923, 6.669], [6.649, 3.854, 6.673], [6.714, 7.695, 6.628], [-0.025, -0.052, 6.612], [9.959, 5.712, 6.628], [7.768, 9.618, 7.534], [1.112, 1.922, 7.063], [-2.206, 3.837, 7.512], [-2.221, 7.686, 7.122], [4.431, -0.004, 7.511], [1.112, 5.759, 7.534], [1.104, 9.605, 7.509], [7.768, 1.923, 7.447], [4.43, 3.849, 7.511], [4.436, 7.689, 7.123], [11.109, 0.008, 7.511], [7.763, 5.771, 7.51], [-2.203, 7.714, 9.383], [4.367, -0.009, 9.919], [1.092, 1.922, 9.287], [1.115, 5.752, 9.963], [1.13, 9.547, 9.91], [4.367, 3.854, 9.918], [4.455, 7.663, 9.383], [11.153, -0.037, 9.918], [7.774, 1.922, 9.804], [7.788, 5.83, 9.91], [-5.543, 9.625, 9.963], [11.155, 3.882, 9.919], [-4.229, 7.728, 10.552], [2.063, 0.211, 10.549], [12.437, 1.922, 10.546], [-1.182, 5.964, 10.549], [-1.196, 9.466, 10.551], [2.063, 3.633, 10.55], [2.428, 7.649, 10.551], [8.885, 0.001, 10.611], [5.556, 1.923, 10.61], [5.462, 5.909, 10.552], [5.476, 9.413, 10.549], [8.886, 3.843, 10.611], [-2.208, 7.705, 11.99], [4.449, 7.67, 11.99], [14.407, 1.921, 11.972], [14.408, 1.922, 13.467], [8.85, 3.797, 12.103], [5.611, 1.923, 12.103], [8.85, 0.048, 12.104]], "held_atoms": [0, 1, 2, 3, 4, 5, 6, 7, 8, 9, 10, 11, 12, 13, 14, 15, 16, 17, 18, 19, 20, 21, 22, 23, 24, 25, 26, 27, 28, 29, 30, 31, 32, 33, 34, 35], "kicked_atoms": [79, 90], "direction_of_the_kick": [0, 0, 1], "moves_of_over_0.2_Å_by_the_end_of_the_trial_at_8.937_eV": {"Si 54": [0.02, 0.04, 0.27], "Si 58": [-0.03, 0.01, 0.24], "Si 64": [0.09, 0.38, 0.27], "Si 66": [-0.11, 0.17, 0.02], "Si 67": [-0.35, 0.2, 0.25], "Si 68": [0.16, -0.24, 0.23], "Si 79": [0.15, -0.23, 3.91], "Si 80": [0.14, -0.1, 0.12], "Si 82": [-0.14, 0.18, 0.01], "Si 83": [0.03, -0.15, 0.14], "Si 84": [-0.01, 0.02, -0.23], "H 90": [1.07, -1.51, 2.76]}}, "run_times": ["r²SCAN relaxation in VASP (91 atoms): 1,209 s on 32 vCPUs (AMD EPYC).", "single point in VASP (r²SCAN), 6 runs (89 to 91 atoms): 236 to 1,064 s each on 32 vCPUs (AMD EPYC).", "single points of a free atom or molecule in VASP, in several spin states (r²SCAN), 3 runs (2 atoms): 32 to 53 s each on 16 vCPUs (AMD EPYC, Intel Xeon).", "a leg of a r²SCAN trajectory in VASP, 11 runs (91 atoms): 1,635 to 5,642 s each on 32 vCPUs (AMD EPYC, Intel Xeon).", "single points in VASP (r²SCAN, r²SCAN+rVV10, PBEsol, RPBE), 2 runs (89 to 91 atoms): 808 to 878 s each on 32 vCPUs (AMD EPYC, Intel Xeon).", "single points of a free atom or molecule in VASP, in several spin states (r²SCAN, r²SCAN+rVV10, PBEsol, RPBE) (2 atoms): 57 s on 16 vCPUs (Intel Xeon).", "r²SCAN single point in VASP, with Bader's charges by critic2 (91 atoms): 286 s on 32 vCPUs (Intel Xeon).", "single points in VASP (r²SCAN, HSE06), 2 runs (89 to 91 atoms): 3,106 to 3,131 s each on 32 vCPUs (AMD EPYC).", "single points of a free atom or molecule in VASP, in several spin states (r²SCAN, HSE06) (2 atoms): 41 s on 16 vCPUs (AMD EPYC)."]}